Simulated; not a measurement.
{"formula": "Yb2Co2SiC", "space_group": "Immm", "property": "plasma frequency and Fermi velocity", "method": {"name": "r²SCAN", "program": "The DFT code and BoltzTraP2 26.3.1", "known_error": "In our tests on 28 metals, its plasma frequencies missed the measured ones by 13% in the median and were mostly too high, most of all in the magnets Fe and FeSn, at 1.7 and 2.6 times the measured."}, "notes": ["BoltzTraP2 interpolated the bands from 814 irreducible k-points. The sums over the Fermi surface are at 300 K, without spin–orbit coupling. The plasma frequency is Drude's, unscreened. All electrons are taken to have one mean free path λ, which isn't calculated. Correlations that make electrons heavier are left out.", "These are the figures of the magnetic order that is given, and can change much with that order.", "The remaining notes are on the crystal's structure and ground state.", "r²SCAN binds trivalent Yb too weakly, by about 0.6 eV for each Yb atom beyond its usual error, and divalent YbCl₂ by 0.4, in our tests against measurement. It also puts Yb's filled 4f levels too high, which narrows the gap of a compound of divalent Yb or closes it."], "caution": "The crystal's structure or ground state is in some doubt; see the notes after the results.", "values": {"plasma_frequency_eV": 1.73, "rms_fermi_velocity_1e5_m_per_s": 1.17, "resistivity_times_mean_free_path_1e-16_ohm_m2": 26.1, "lowest_plasma_frequency_eV": 0.85, "highest_plasma_frequency_eV": 2.27, "resistivity_times_mean_free_path_along_best_axis_1e-16_ohm_m2": 18.1, "resistivity_times_mean_free_path_along_worst_axis_1e-16_ohm_m2": 69.0}, "structure": {"cell": {"a": 3.82, "b": 5.972, "c": 8.535}, "sites": [["Yb", "4i", 0, 0, 0.31], ["Co", "4g", 0, 0.2061, 0], ["Si", "2b", 0, 0.5, 0.5], ["C", "2d", 0.5, 0, 0.5]], "relaxed_in": "r²SCAN", "starting_structure": "a guess, made by putting other elements into another crystal's structure, and relaxing or resizing it with learned potentials"}, "ground_state": {"method": "r²SCAN", "program": "dft", "energy_above_hull_meV_per_atom": 0, "magnetic_order": "antiferromagnetic", "kind_of_order_is_decided_in_this_method": false}, "notes_on_the_results": {"notes": ["The plasma frequency is 2.27 eV along a, 1.78 along b and 0.85 along c, with a root mean square of 1.73. On their own k-mesh, these sums have 1.36 states per eV and atom at the Fermi level.", "The resistivity times λ is 18.1 × 10⁻¹⁶ Ω m² along a, 22.1 along b and 69.0 along c, with a harmonic mean of 26.1.", "The remaining notes are on the crystal's structure and ground state.", "The magnetic order is undecided, since the lowest states are too close to rank with confidence. DFT often gives a metal weak moments that the real one lacks, so this one's may not be real.", "Spin–orbit coupling takes the ground state's density of states at the Fermi level from 1.28 to 1.74 per eV per atom. So large a change may come from a sharp peak, and is then unreliable."]}, "run_times": {"this_property": ["r²SCAN single point with band energies, 7 runs (12 atoms, 576 k-points, spin-polarised): from 50 s (bands at 271 k-points) to 99 s (bands at 272 k-points) on 16 vCPUs (Intel Xeon), summing to 8.9 min.", "BoltzTraP2, band interpolation and Boltzmann transport, 3 runs (12 atoms, 28 bands): from 8 s (112 irreducible k-points) to 12 s (814 irreducible k-points) on 4 vCPUs (Intel Xeon), summing to 29 s.", "Together these used 2.4 vCPU-hours."]}}